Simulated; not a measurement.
{"formula": "Hf2IrIn", "space_group": "P4/mmm", "property": "Mössbauer parameters", "of": {"nucleus": "193Ir"}, "method": {"name": "r²SCAN", "program": "dft", "known_error": "These runs use the DFT code's usual PAW data, as the ground state did."}, "notes": ["The hyperfine field rests on the calculated magnetic order, leaves out its orbital and dipolar parts, which can be as large, and isn't given as a value. It has hardly been tested at this nucleus, and may be several times off.", "Spin–orbit coupling is left out, which can move the gradients at and beside Hf, Ir and In. In our tests it moved some heavy elements' by next to nothing, and Bi's in Bi₂Se₃ by over half.", "The gradients are those of the magnetic state, whose order, uneven filling of the orbitals or slight distortion can give a site a gradient or an asymmetry that the structure's symmetry forbids."], "caution": "The crystal's structure or ground state is in some doubt; see the notes after the results.", "structure": {"cell": {"a": 3.047, "c": 8.336}, "sites": [["Hf", "2g", 0, 0, 0.2181], ["Ir", "1c", 0.5, 0.5, 0], ["In", "1d", 0.5, 0.5, 0.5]], "relaxed_in": "r²SCAN", "starting_structure": "a calculated one from the Alexandria database"}, "values": {"sites": {"Ir": {"isomer_shift_mm_per_s": 1.04, "quadrupole_splitting_mm_per_s": -3.44, "Vzz_1e21_V_per_m2": -22.3, "asymmetry": 0, "Vzz_axis": "along c", "contact_hyperfine_field_T": null}}}, "ground_state": {"method": "r²SCAN", "program": "dft", "energy_above_hull_meV_per_atom": 99, "magnetic_order": "antiferromagnetic"}, "notes_on_the_results": {"notes": ["The parameters are for atoms at rest. Velocities are for the γ ray of 73 keV. The splitting has the sign of eQVzz, for the ground level's tabulated quadrupole moment Q of +751 mb (Stone, IAEA, INDC(NDS)-0833, 2021).", "At Ir the calculation gives a contact hyperfine field of size 3.5 T.", "By Löwdin's projections in the DFT code, Ir's d orbitals hold 7.89 electrons, and dxy + dx²−y² − (dxz + dyz)/2 − dz² is −0.02, with z along the axis of Vzz. These counts move charge from anions to cations, so they compare only between sites with like neighbours, and to about 0.03 electron. A positive imbalance makes Vzz more positive, but uneven p orbitals, which aren't counted, often outweigh it.", "The isomer shift is against Ir metal, from the density at the nucleus by a straight line that is fitted to the measured shifts of 7 sites. So few sites make the known error itself unsure, and five of them are complex ions, which we calculated in salts of our own choice.", "The remaining notes are on the crystal's structure and ground state.", "Only some starts reach its moments, and DFT often gives such a metal moments that the real one lacks, so this one's may not be real."]}, "run_times": {"this_property": ["r²SCAN single point with electric field gradients (8 atoms, 2,646 k-points, spin-polarised): 2.5 min on 16 vCPUs (Intel Xeon).", "r²SCAN single point with electric field gradients on a coarser k-mesh as a check (8 atoms, 1,350 k-points, spin-polarised): 71 s on 4 vCPUs (Intel Xeon).", "r²SCAN single point (8 atoms, 1,352 k-points, spin-polarised): 87 s on 16 vCPUs (AMD EPYC).", "Together these used 69 vCPU-minutes."]}}